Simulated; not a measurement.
{"formula": "Ce7Rh3", "space_group": "P6_3mc", "property": "a calculation that gave no result", "of": {"calculation": "small strains"}, "method": {"name": "small strains, for the crystal as relaxed in r²SCAN", "program": "The DFT code for the ground state"}, "notes": ["The remaining notes are on the crystal's structure and ground state.", "r²SCAN leaves the 4f electron of trivalent Ce at the Fermi level, which can make an insulator a metal. A partly filled 4f shell has several states in r²SCAN, and a calculation can end in one that is up to 0.1 eV per atom above the lowest.", "r²SCAN can give a metal moments that are too large, or that the real one lacks, and can choose the wrong order."], "structure": {"cell": {"a": 9.817, "c": 6.454}, "sites": [["Ce", "2b", "1/3", "2/3", 0], ["Ce", "6c", 0.1252, 0.8748, 0.242], ["Ce", "6c", 0.4637, 0.5363, 0.5252], ["Rh", "6c", 0.1866, 0.8134, 0.7651]], "relaxed_in": "r²SCAN", "starting_structure": "a calculated one from the Materials Project"}, "ground_state": {"method": "r²SCAN", "program": "dft", "energy_above_hull_meV_per_atom": 0, "magnetic_order": "ferromagnetic"}, "notes_on_the_results": {"notes": ["A strained cell's electrons did not reach self-consistency."]}, "run_times": {"this_calculation": ["r²SCAN relaxation in a fixed cell for the elastic constants, with its SCF unconverged, 7 runs (20 atoms, 539 k-points, spin-polarised): 15 to 46 min each on 16 vCPUs, summing to 3.0 h."]}}